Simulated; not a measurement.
{"formula": "YFe2Ga", "space_group": "Pmma", "property": "magnetic moments under pressure", "method": {"name": "r²SCAN, from cells of slightly less and more volume with the shape and atoms relaxed, at 0 K", "program": "dft", "known_error": "In our tests of r²SCAN on three strongly magnetic metals, the net moment's fall with pressure was within 12% of the measured one in two of them, but three times too small in YFe₂, and in 29 crystals whose d ln m/d ln V was 1 or more, another meta-GGA found no magnetic order in half, and typically differed by a factor of two in the rest."}, "notes": ["The remaining notes are on the crystal's structure and ground state.", "r²SCAN puts the magnetic metals Cr, Fe and Co too low in energy beside many of their compounds, so one that has been made can seem unstable, most of all where that element is among its competing phases.", "r²SCAN can give a metal moments that are too large, or that the real one lacks, and can choose the wrong order."], "values": {"log_moment_slope_with_log_volume": 0.75, "hydrostatic_bulk_modulus_GPa": 89.1}, "structure": {"cell": {"a": 5.022, "b": 3.951, "c": 6.903}, "sites": [["Y", "2e", 0.25, 0, 0.3181], ["Fe", "2b", 0, 0.5, 0], ["Fe", "2e", 0.25, 0, 0.9038], ["Ga", "2f", 0.25, 0.5, 0.6732]], "relaxed_in": "r²SCAN", "starting_structure": "a calculated one, made by putting other elements into a structure from the Materials Project or the Crystallography Open Database and relaxing it with the learned potential PET-OMat"}, "ground_state": {"method": "r²SCAN", "program": "dft", "energy_above_hull_meV_per_atom": 87, "magnetic_order": "ferromagnetic"}, "notes_on_the_results": {"notes": ["With 2% less and more volume (steps of 0.02 in ln V), and the shape and atoms relaxed, in the same magnetic order, the pressure changes by +1.87 and −1.69 GPa, which is a bulk modulus of 89.1 GPa. Each 1% of volume changes a by 0.34%, b by 0.27% and c by 0.39%.", "The integral of the spin density's size, which is 1.48 μB per atom, changes by −1.54% when squeezed and by +1.45% when stretched, so d ln m/d ln V is 0.75. The net moment changes by −0.067 and +0.074 μB per formula unit."]}, "run_times": {"this_property": ["r²SCAN relaxation in a fixed cell, 8 runs (8 atoms, 630 k-points, spin-polarised): from 15 s (3 steps) to 43 s (2 steps) on 16 vCPUs, summing to 3.4 min."]}}